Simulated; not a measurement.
{"formula": "RbLiSnSb2", "space_group": "I-4m2", "property": "plasma frequency and Fermi velocity", "method": {"name": "r²SCAN+rVV10", "program": "The DFT code and BoltzTraP2 26.3.1", "known_error": "In our tests on 28 metals, its plasma frequencies missed the measured ones by 13% in the median and were mostly too high, most of all in the magnets Fe and FeSn, at 1.7 and 2.6 times the measured."}, "caution": "Some of these results are doubtful; see the notes after them.", "structure": {"cell": {"a": 4.522, "c": 15.362}, "sites": [["Rb", "2a", 0, 0, 0], ["Li", "2c", 0, 0.5, 0.25], ["Sn", "2d", 0, 0.5, 0.75], ["Sb", "4e", 0, 0, 0.3661]], "relaxed_in": "r²SCAN+rVV10", "starting_structure": "a calculated one from the Alexandria database"}, "values": {"plasma_frequency_eV": null, "rms_fermi_velocity_1e5_m_per_s": null, "resistivity_times_mean_free_path_1e-16_ohm_m2": null}, "ground_state": {"method": "r²SCAN+rVV10", "program": "dft", "energy_above_hull_meV_per_atom": 0, "magnetic_order": "none"}, "notes_on_the_results": {"notes": ["BoltzTraP2 interpolated the bands from 2208 irreducible k-points. The sums over the Fermi surface are at 300 K, without spin–orbit coupling. The plasma frequency is Drude's, unscreened. All electrons are taken to have one mean free path λ, which isn't calculated. Correlations that make electrons heavier are left out. The figures below failed a check, so they are only a guide, and aren't given as values.", "The plasma frequency is 0.29 eV in the ab plane and 0.38 along c, with a root mean square of 0.32. The root-mean-square velocity is 3.25 × 10⁵ m/s. On their own k-mesh, these sums have 0.012 states per eV and atom at the Fermi level.", "The resistivity times λ is 2000 × 10⁻¹⁶ Ω m² in all directions. A product of over 999 isn't given as a value, since it is only rough, and the k-mesh's noise can make it far too low.", "With under 0.02 states per eV and atom at the Fermi level the sums are unsure, since the k-meshes may miss or misjudge such small pockets of carriers.", "The remaining notes are on the crystal's structure and ground state.", "The crystal's relaxation moved far from the starting structure.", "The ground state's bands, in r²SCAN+rVV10, touch or overlap only slightly, and that functional can close a real gap."]}, "run_times": {"this_property": ["r²SCAN+rVV10 single point with band energies, 2 runs (5 atoms, 288 k-points): 13 s (bands at 60 k-points) and 16 s (bands at 161 k-points) on 4 vCPUs (Intel Xeon).", "r²SCAN+rVV10 single point with band energies, 7 runs (5 atoms, 288 k-points): from 9 s (bands at 320 k-points) to 47 s (bands at 2,208 k-points) on 16 vCPUs, summing to 2.2 min.", "BoltzTraP2, band interpolation and Boltzmann transport, 5 runs (5 atoms, 4 bands): from 3 s (60 irreducible k-points) to 36 s (2,208 irreducible k-points) on 4 vCPUs, summing to 51 s.", "Together these used 41 vCPU-minutes."]}}